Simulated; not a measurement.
{"series": "Permittivity and gap: Ruddlesden–Popper Caₙ₊₁HfₙO₃ₙ₊₁, as a (001) film at −2% biaxial strain", "what_changes": "n", "about": "These values are gathered from the members' own records, and the series may have further members that aren't given here. A pair of members is compared in the methods that have both. The methods disagree on it if two put it in opposite orders, each by more than any stated margin, and it's otherwise too close to tell if one is within that margin. Signs are counted likewise. A percentage is null where the mean size is within the margin. Agreement between methods doesn't show that they're right.", "quantities": [{"quantity": "1000 over the static permittivity normal to the film", "methods_and_checks": ["DFT in VASP at 0 K, in small ordered cells, from structures that the learned potential PET-MAD proposed. Each functional has its own relaxations. A ferroelectric cell's permittivity is that of one frozen domain. So a dopant or strain that makes it more polar can lower it here, and yet raise it at room temperature, by bringing the Curie point nearer. No such permittivity has a check against measurements. Of the checks against measurements that bear on such cells, r²SCAN+rVV10 passed 2 and missed 1, as the members' records say."], "members": [{"member": "1", "r²SCAN+rVV10": 68.9, "PBEsol": 64.3, "LDA": 65.3}, {"member": "2", "note": "By formal charges, its ions' shifts give a polarisation in µC/cm² of 10.9 in r²SCAN+rVV10, 11.6 in PBEsol and 12.1 in the LDA.", "r²SCAN+rVV10": 45.1, "PBEsol": 39.7, "LDA": 38.0}, {"member": "3", "note": "Its own record lists a doubt.", "r²SCAN+rVV10": 37.9, "PBEsol": 32.1, "LDA": 30.6}, {"member": "∞, the perovskite", "r²SCAN+rVV10": 36.7, "PBEsol": 33.2, "LDA": 35.4}], "agreement": {"margin": 0.6, "all methods": {"on_each_member's_sign": {"agree": 4, "disagree": 0}, "on_each_pair's_order": {"agree": 5, "disagree": 1}}, "PBEsol against r²SCAN+rVV10": {"on_each_member's_sign": {"agree": 4, "disagree": 0}, "on_each_pair's_order": {"agree": 5, "disagree": 1}, "mean_difference": -4.83, "mean_absolute_difference_as_percent_of_the_mean_size": 10.2, "mean_absolute_difference_in_changes_between_members_as_percent_of_their_mean_size": 7.4}, "LDA against r²SCAN+rVV10": {"on_each_member's_sign": {"agree": 4, "disagree": 0}, "on_each_pair's_order": {"agree": 5, "disagree": 1}, "mean_difference": -4.83, "mean_absolute_difference_as_percent_of_the_mean_size": 10.2, "mean_absolute_difference_in_changes_between_members_as_percent_of_their_mean_size": 20.7}}}, {"quantity": "1000 over the mean static permittivity", "methods_and_checks": ["DFT in VASP at 0 K, in small ordered cells, from structures that the learned potential PET-MAD proposed. Each functional has its own relaxations. A ferroelectric cell's permittivity is that of one frozen domain. So a dopant or strain that makes it more polar can lower it here, and yet raise it at room temperature, by bringing the Curie point nearer. No such permittivity has a check against measurements. Of the checks against measurements that bear on such cells, r²SCAN+rVV10 passed 2 and missed 1, as the members' records say."], "members": [{"member": "1", "r²SCAN+rVV10": 56.7, "PBEsol": 52.9, "LDA": 54.1}, {"member": "2", "note": "By formal charges, its ions' shifts give a polarisation in µC/cm² of 10.9 in r²SCAN+rVV10, 11.6 in PBEsol and 12.1 in the LDA.", "r²SCAN+rVV10": 46.9, "PBEsol": 42.3, "LDA": 42.2}, {"member": "3", "note": "Its own record lists a doubt.", "r²SCAN+rVV10": 43.3, "PBEsol": 38.5, "LDA": 38.3}, {"member": "∞, the perovskite", "r²SCAN+rVV10": 39.9, "PBEsol": 35.9, "LDA": 37.5}], "agreement": {"margin": 0.6, "all methods": {"on_each_member's_sign": {"agree": 4, "disagree": 0}, "on_each_pair's_order": {"agree": 6, "disagree": 0}}, "PBEsol against r²SCAN+rVV10": {"on_each_member's_sign": {"agree": 4, "disagree": 0}, "on_each_pair's_order": {"agree": 6, "disagree": 0}, "mean_difference": -4.3, "mean_absolute_difference_as_percent_of_the_mean_size": 9.2, "mean_absolute_difference_in_changes_between_members_as_percent_of_their_mean_size": 6.7}, "LDA against r²SCAN+rVV10": {"on_each_member's_sign": {"agree": 4, "disagree": 0}, "on_each_pair's_order": {"agree": 6, "disagree": 0}, "mean_difference": -3.67, "mean_absolute_difference_as_percent_of_the_mean_size": 7.9, "mean_absolute_difference_in_changes_between_members_as_percent_of_their_mean_size": 18.3}}}, {"quantity": "the permittivity between fields of ±1 MV/cm normal to the film", "methods_and_checks": ["DFT in VASP at 0 K, in small ordered cells, from structures that the learned potential PET-MAD proposed. Each functional has its own relaxations. For such cells it has no check against measurements."], "members": [{"member": "1", "r²SCAN+rVV10": 14.5, "PBEsol": 15.5, "LDA": 15.3}, {"member": "2", "r²SCAN+rVV10": 22.0, "PBEsol": 25.1, "LDA": 26.1}, {"member": "3", "note": "Its own record lists a doubt.", "r²SCAN+rVV10": 26.3, "PBEsol": 31.0, "LDA": 32.4}, {"member": "∞, the perovskite", "r²SCAN+rVV10": 27.2, "PBEsol": 30.1, "LDA": 28.3}], "agreement": {"margin": 0.8, "all methods": {"on_each_member's_sign": {"agree": 4, "disagree": 0}, "on_each_pair's_order": {"agree": 5, "disagree": 1}}, "PBEsol against r²SCAN+rVV10": {"on_each_member's_sign": {"agree": 4, "disagree": 0}, "on_each_pair's_order": {"agree": 5, "disagree": 1}, "mean_difference": 2.93, "mean_absolute_difference_as_percent_of_the_mean_size": 13.0, "mean_absolute_difference_in_changes_between_members_as_percent_of_their_mean_size": 26.7}, "LDA against r²SCAN+rVV10": {"on_each_member's_sign": {"agree": 4, "disagree": 0}, "on_each_pair's_order": {"agree": 5, "disagree": 1}, "mean_difference": 3.03, "mean_absolute_difference_as_percent_of_the_mean_size": 13.4, "mean_absolute_difference_in_changes_between_members_as_percent_of_their_mean_size": 44.6}}}, {"quantity": "the gap, in eV", "methods_and_checks": ["DFT in VASP at 0 K, in small ordered cells, from structures that the learned potential PET-MAD proposed. Each functional has its own relaxations, but for the hybrids and any G₀W₀, which are on the r²SCAN+rVV10 structures. Of the checks against measurements that bear on such cells, HSE06 passed 1 and missed none, as the members' records say."], "members": [{"member": "1", "r²SCAN+rVV10": 5.07, "PBEsol": 4.48, "LDA": 4.43, "HSE06": 6.24, "dielectric-dependent hybrid": 6.96}, {"member": "2", "r²SCAN+rVV10": 5.06, "PBEsol": 4.44, "LDA": 4.4, "HSE06": 6.22, "dielectric-dependent hybrid": 6.85}, {"member": "3", "note": "Its own record lists a doubt.", "r²SCAN+rVV10": 5.08, "PBEsol": 4.47, "LDA": 4.44, "HSE06": 6.23, "dielectric-dependent hybrid": 6.82}, {"member": "∞, the perovskite", "r²SCAN+rVV10": 5.03, "PBEsol": 4.42, "LDA": 4.39, "HSE06": 6.16, "dielectric-dependent hybrid": 6.68}], "agreement": {"margin": 0.02, "all methods": {"on_each_member's_sign": {"agree": 4, "disagree": 0}, "on_each_pair's_order": {"agree": 2, "disagree": 1, "too_close_to_tell": 3}}, "PBEsol against r²SCAN+rVV10": {"on_each_member's_sign": {"agree": 4, "disagree": 0}, "on_each_pair's_order": {"agree": 2, "disagree": 0, "too_close_to_tell": 4}, "mean_difference": -0.607, "mean_absolute_difference_as_percent_of_the_mean_size": 12.0, "mean_absolute_difference_in_changes_between_members_as_percent_of_their_mean_size": 56.2}, "LDA against r²SCAN+rVV10": {"on_each_member's_sign": {"agree": 4, "disagree": 0}, "on_each_pair's_order": {"agree": 2, "disagree": 0, "too_close_to_tell": 4}, "mean_difference": -0.645, "mean_absolute_difference_as_percent_of_the_mean_size": 12.7, "mean_absolute_difference_in_changes_between_members_as_percent_of_their_mean_size": 37.5}, "HSE06 against r²SCAN+rVV10": {"on_each_member's_sign": {"agree": 4, "disagree": 0}, "on_each_pair's_order": {"agree": 3, "disagree": 0, "too_close_to_tell": 3}, "mean_difference": 1.15, "mean_absolute_difference_as_percent_of_the_mean_size": 22.8, "mean_absolute_difference_in_changes_between_members_as_percent_of_their_mean_size": 81.2}, "dielectric-dependent hybrid against r²SCAN+rVV10": {"on_each_member's_sign": {"agree": 4, "disagree": 0}, "on_each_pair's_order": {"agree": 3, "disagree": 0, "too_close_to_tell": 3}, "mean_difference": 1.77, "mean_absolute_difference_as_percent_of_the_mean_size": 34.9, "mean_absolute_difference_in_changes_between_members_as_percent_of_their_mean_size": 481.2}}}]}